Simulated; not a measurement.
{"formula": "Ca3Ag3Ga8", "space_group": "Immm", "property": "relaxed structure and formation energy", "method": {"name": "r²SCAN", "program": "dft", "known_error": "On alloys and other crystals with few anions or none in our tests, it missed measured formation enthalpies by 0.05 eV per atom and volumes by 1.5% on average. Its competing phases and elements may have used any of our builds. Put on one zero, their energies agreed within 0.13 meV per atom in nine of ten, but about one magnetic run in fifty ended in another state."}, "notes": ["A learned potential took the relaxation's first steps, and DFT finished it. No distortion of lower symmetry was looked for, except any that an order of spins or orbitals brings, so the crystal may be unstable against one.", "The hull is built from a list of measured and predicted phases of these elements, in the same method. Most of those were relaxed by a learned potential and then loosely by DFT, which in a few left the potential's cell as it was.", "In our tests the cohesive energies of 22 transition metals missed by 0.4 eV per atom on average, and a compound carries its elements' errors in proportion.", "The states at the Fermi level are averaged over about 0.1 eV.", "A label such as Ca1 counts that element's sites, in the structure's order.", "The formation energy is relative to fcc Ca, fcc Ag and α-Ga.", "Our list of phases has no other structure of this formula, so none was compared."], "values": {"formation_energy_eV_per_atom": -0.429, "energy_above_hull_meV_per_atom": 0, "cohesive_energy_eV_per_atom": 3.11, "band_gap_eV": 0.0, "states_at_fermi_level_per_eV_per_atom": 0.26, "unenhanced_sommerfeld_coefficient_mJ_per_K2_per_mol_of_atoms": 0.61, "density_g_per_cm3": 6.14, "volume_Å3_per_atom": 19.35, "magnetic_order": "none", "dimensions_of_bonding": 3, "is_polar": false, "nearest_neighbours_Å": {"Ga–Ga": 2.57, "Ag–Ga": 2.67, "Ca–Ga": 3.08}, "neighbours": {"Ca1": "12 Ga (8 at 3.25 and 4 at 3.27 Å) and 4 Ag at 3.65 Å", "Ca2": "10 Ga (4 at 3.08, 4 at 3.15 and 2 at 3.44 Å) and 4 Ag (2 at 3.19 and 2 at 3.30 Å)", "Ag1": "4 Ga at 2.84 Å, 4 Ag at 2.92 Å and 4 Ca at 3.30 Å [cuboctahedron]", "Ag2": "6 Ga (2 at 2.67 and 4 at 2.81 Å), 2 Ag at 2.92 Å and 4 Ca (2 at 3.19 and 2 at 3.65 Å)", "Ga1": "3 Ga (2 at 2.61 and 1 at 2.67 Å), 3 Ag (2 at 2.81 and 1 at 2.84 Å) and 4 Ca (2 at 3.15, 1 at 3.27 and 1 at 3.44 Å)", "Ga2": "4 Ga (1 at 2.57, 2 at 2.61 and 1 at 2.67 Å), 1 Ag at 2.67 Å and 4 Ca (2 at 3.08 and 2 at 3.25 Å)"}, "shortest_distances_of_other_pairs_Å": {"Ca–Ca": 3.89}, "lowest_mixture_of_other_formulas": [{"formula": "Ca3Ag2Ga9", "space_group": "Immm", "share_of_atoms": 0.667, "formation_energy_eV_per_atom": -0.431, "structure_is_from": "Alexandria"}, {"formula": "CaGa2", "space_group": "P6_3/mmc", "share_of_atoms": 0.214, "formation_energy_eV_per_atom": -0.601, "structure_is_from": "the Materials Project"}, {"formula": "Ag", "share_of_atoms": 0.119}], "energy_above_that_mixture_meV_per_atom": -13}, "structure": {"cell": {"a": 4.29, "b": 9.872, "c": 12.791}, "sites": [["Ca", "2a", 0, 0, 0], ["Ca", "4i", 0, 0, 0.3043], ["Ag", "2d", 0.5, 0, 0.5], ["Ag", "4h", 0, 0.2004, 0.5], ["Ga", "8l", 0, 0.2771, 0.1407], ["Ga", "8l", 0, 0.37, 0.3371]], "relaxed_in": "r²SCAN", "before_relaxation": {"source": "a calculated one, made by putting other elements into a structure from the Materials Project or the Crystallography Open Database and relaxing it with the learned potential PET-OMat", "space_group": "Immm", "cell": {"a": 4.406, "b": 9.85, "c": 12.976}, "sites": [["Ca", "2a", 0, 0, 0], ["Ca", "4i", 0, 0, 0.3021], ["Ag", "2d", 0.5, 0, 0.5], ["Ag", "4h", 0, 0.1964, 0.5], ["Ga", "8l", 0, 0.2781, 0.1405], ["Ga", "8l", 0, 0.3683, 0.3367]]}}, "notes_on_the_results": {"notes": ["The relaxed crystal is itself among the listed phases, one from OQMD.", "No moments survive from a start with parallel spins."]}, "run_times": {"relaxation_and_ground_state": ["The learned potential PET-MAD, first guess at the structure, which DFT may not use (14 atoms): 13 s on 4 vCPUs (AMD EPYC).", "r²SCAN single point, 4 runs (14 atoms): from 11 s (135 k-points, light settings) to 24 s (324 k-points) on 4 vCPUs, summing to 78 s.", "r²SCAN relaxation, 2 runs (14 atoms): 17 s (135 k-points, 5 steps) and 43 s (324 k-points, 3 steps) on 4 vCPUs.", "r²SCAN single point with band energies (14 atoms, 160 k-points, bands at 135 k-points): 50 s on 4 vCPUs (Intel Xeon 6975P-C).", "Together these used 13 vCPU-minutes."]}}